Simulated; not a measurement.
{"formula": "Ca2Ta2O7", "space_group": "C2/m", "property": "large polarons", "method": {"name": "r²SCAN, by Fröhlich's model and Feynman's solution of it, from the band masses, the Born charges and the vibrations at Γ", "program": "dft", "known_error": "In our tests on six simple semiconductors and halides, the electrons' coupling lay within 20% of the value that follows from measurements in five (listed by Devreese, arXiv:cond-mat/0004497) and was half of it in CuCl (whose measured phonon we took from memory), and holes, edges of d or f bands and compounds of Pb, Bi or Po weren't tested."}, "notes": ["Spin–orbit coupling is left out. Where an edge is made of the levels of Ta, other than s levels, it can change that carrier's mass severalfold, and the other values change with the mass.", "Masses are in electron masses, at the polar phonons' energy from each band edge, and α is the Fröhlich coupling. The model leaves out short-range forces, which can trap a carrier whatever its α.", "Here k is in the reciprocal vectors of the cell that is given.", "The remaining notes are on the crystal's structure and ground state.", "In a wide-gap oxide of Ti, V, Nb, Ta, Mo or W, the gap in r²SCAN is typically 0 to 15% below the measured edge of absorption, by our tests."], "caution": "The crystal's structure or ground state is in some doubt; see the notes after the results.", "values": {"electron_frohlich_coupling": 5.94, "electron_polaron_binding_meV": null, "electron_polaron_mass_m_e": null, "hole_frohlich_coupling": 4.2, "hole_polaron_binding_meV": 309, "hole_polaron_mass_m_e": 7.5, "mean_longitudinal_polar_phonon_meV": 69}, "structure": {"cell": {"a": 6.709, "b": 9.698, "c": 5.514, "beta": 100.68}, "sites": [["Ca", "4g", 0, 0.3122, 0], ["Ta", "4i", 0.255, 0, 0.3906], ["O", "2c", 0, 0, 0.5], ["O", "4i", 0.4345, 0, 0.707], ["O", "8j", 0.2265, 0.1588, 0.2055]], "relaxed_in": "r²SCAN", "starting_structure": "a calculated one from the Alexandria database"}, "ground_state": {"method": "r²SCAN", "program": "dft", "energy_above_hull_meV_per_atom": 58, "magnetic_order": "none"}, "notes_on_the_results": {"notes": ["ε∞ is 3.20 and ε₀ is 9.31, and 1/ε∞ − 1/ε₀, as a mean over directions, is 0.199. The longitudinal polar modes that screen most lie between 36 and 114 meV. One mean stands for them only roughly.", "Electrons, at a point near k = (0.44, 0, −0.53): the conductivity mass is 4.8, and α uses ⟨√m⟩² = 4.4. Summed over the polar modes, α is 5.94, and with a mean phonon of 69 meV the length √(ħ/2mω) is 3.6 Å. The polaron is bound by 456 meV, and its mass is 48. With the band's anisotropy, the coupling adds to the polaron's mass, to first order, as α = 7.68 would in a round band. By direction and band, the masses run from about 1.7 to 13 or more, so one mass stands for them only roughly. The polaron's binding and mass count as no value, since so strongly coupled a carrier may well trap itself and hop, which a large polaron's model doesn't describe. Many carriers would lie further from the edge than the band was followed, so the conductivity mass and the polaron's mass are rough. Another valley at the zone-boundary point k = (0, 1, 0), 0.11 eV further from the gap, is left out.", "Holes, at the zone-boundary point k = (0, 1, 0.5): the conductivity mass is 2.3, and α uses ⟨√m⟩² = 2.2. Summed over the polar modes, α is 4.20, and with a mean phonon of 69 meV the length √(ħ/2mω) is 5.0 Å. The polaron is bound by 309 meV, and its mass is 7.5. With the band's anisotropy, the coupling adds to the polaron's mass, to first order, as α = 4.97 would in a round band. By direction and band, the masses run from about 1.1 to 5.5 or more, so one mass stands for them only roughly. So heavy a carrier, with so short a length, may really be a small polaron, which this model doesn't describe. The band is no ellipsoid, and by a rough estimate its warping could change the polaron's mass by a tenth to a fifth. Another valley at a point near k = (0.38, 0, 0.16), 0.09 eV further from the gap, is left out.", "Each band within 0.12 eV of an edge is calculated out to 0.4 Å⁻¹ from it, and interpolated smoothly between the calculated directions. The conductivity mass is from the carriers' mean squared speed in those bands, by Boltzmann's weights. Their kT is set to two fifths of the phonons' energy, so that a parabolic band's current would be carried at that energy.", "For the coupling and the range of masses, a band is taken as a parabola in each direction, which understates α and the polaron's mass where it flattens further out. Where it doesn't reach the phonons' energy, the parabola is fitted where it comes nearest to that, and is rough. In the coupling, a split-off band counts by its Boltzmann factor at 300 K, or is left out if it's over 0.04 eV away and flat in some direction. A polaron's mass is the conductivity mass times the factor that Feynman's whole solution gives for the ellipsoid that best fits its band.", "The remaining notes are on the crystal's structure and ground state.", "The crystal lies 58 meV per atom above another structure of this formula, one built by analogy with a form of Ca₂Nb₂O₇, in space group P2_1.", "Another structure of this formula, a measured one (COD 1001177) in space group Fd-3m, lies 42 meV per atom below the crystal."]}, "run_times": {"this_property": ["r²SCAN DFPT Γ-point phonons, permittivity and Born charges with their ground state (11 atoms, 60 k-points, further k-points of its own for the field's response): 20 s on 16 vCPUs (AMD EPYC).", "r²SCAN single point with band energies, 2 runs (11 atoms, 60 k-points): 7 s (bands at 105 k-points) and 11 s (bands at 197 k-points) on 16 vCPUs (AMD EPYC).", "r²SCAN single point with band energies, 7 runs (11 atoms, 60 k-points): from 11 s (bands at 1 k-point) to 17 s (bands at 35 k-points) on 4 vCPUs (AMD EPYC), summing to 92 s.", "Together these used 16 vCPU-minutes."]}}